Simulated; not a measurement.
{"step": "BBB* → B2* + B*", "face": "CoSi(100)", "about": "Part of a survey of atoms and small clusters of C, B, Si and P, some with N or O, which a precursor or co-reactant might leave in the thermal atomic layer deposition of CoSi on itself. The slab was cut from the crystal at rev-vdW-DF2's lattice (a = 4.419 Å), and is 7.5 Å thick, with its lowest 50% of atoms held and Co and Si outermost. In rev-vdW-DF2 it had the lowest surface energy, by only 1 to 3%, of 29 endings of 6 low-index faces that aren't polar, each in its smallest cell, at chemical potentials midway between those of the film's equilibria with its two neighbouring solids. In rev-vdW-DF2's tests of this slab with Cl, CO and an adatom, a finer k-mesh than the energies' moved an energy of adsorption by up to 0.008 eV (0.5%), a wider cell (where the site was the same) by 0.005 eV (0.3%), and more held layers by 0.01 eV (0.7%), where the percentages are of those energies' mean size. The clean slab has no moment in rev-vdW-DF2, but r²SCAN+rVV10 has a magnetic state that is 20 meV an atom lower, which isn't used.", "method": "Plane-wave PAW DFT in our DFT code. rev-vdW-DF2 made the structures and vibrations, from starts that learned potentials proposed, and r²SCAN+rVV10, optB88-vdW and RPBE are single points on those structures. optB88-vdW is close kin to rev-vdW-DF2, so their agreement shows little, and RPBE has no dispersion, so it binds large fragments too weakly. A star marks what is adsorbed. Each fragment is alone in its cell on a clean face, where a film that grows is crowded and rough. Energies are electronic, with no zero-point energy unless they say so. The slab is Co48Si48, with its lowest 48 atoms held, in a cell of 1.17 nm² by 22.5 Å, with a dipole correction. Its k-mesh is 2×2 shifted for structures and 3×3 for energies, which are extrapolated from a Gaussian smearing of 0.2 eV. Each energy had a search for lower electronic states. rev-vdW-DF2's also tested for a magnet, and the other methods have spin only where it found one. Wavenumbers are with the slab held still, so by the reduced mass the stretch of a bond to one of its atoms is too low, by up to about half where that atom is much the lighter. Reactants and products are each at their lowest found, and apart, from runs that aren't among those timed here. Atoms count as bonded within 1.22 times the sum of their covalent radii plus 0.1 Å, and hollows of different stacking aren't told apart.", "search": "The learned potential PET-MAD began 18 scans and 40 guesses with the bonds half made, and refined the lowest, which it also tried at 24 other places. Another learned potential climbed from 32 copies of the lowest tops. DFT tried 2 of the lowest paths, and a lower one may exist. Moves between sites and conformers are taken to be faster than the step. One calculator jumped between all these structures, which is the likely cause of any warning on its trajectory's energy.", "known_errors": ["Against 15 barriers of small molecules on Ru, Rh, Ir and NiAl, derived from measurements (three are those of functionals that match molecular beams, one of them RPBE), the mean absolute error was 0.41 eV (46% of the mean size) in rev-vdW-DF2, 0.50 (55%) in r²SCAN+rVV10, 0.35 (39%) in optB88-vdW and 0.16 (18%) in RPBE. On average rev-vdW-DF2 put the 7 from the gas 0.56 eV (77%) too low, the 5 splittings on the surface 0.29 eV (31%) too low and the 3 recombinations 0.28 eV (22%) too high. In rev-vdW-DF2, 29 differences between them of over 0.2 eV (0.87 on average) were 58% off, and 86% had the right sign. So rev-vdW-DF2 missed our pass mark (0.2 eV and 25%, with differences under 50% off and 85% right in sign). RPBE met it. Trends between faces are barely tested. No measured case had a halogen, a precursor or a large ligand, or was on Mo or a silicide.", "No measured case had B, Si, P, a bare cluster or a C–C scission, and the error in an energy of formation grows with each atom.", "A random 162 steps were searched again on PET-MAD alone, about three times as hard and from another seed. In rev-vdW-DF2 its top was over 0.1 eV lower (about 14% of a typical barrier) in 24, and that much higher in 11. Only 10 of the lower ones were converged saddles that lead to the products, and those were at most 0.5 eV lower.", "As a test of the program alone, VASP made r²SCAN+rVV10 single points on the same structures for 1099 steps of smaller fragments without spin. Its barriers differed from our DFT code's by a mean 0.004 eV (0.6% of their mean size), and by at most 0.03."], "outcome": "The top is a saddle that was converged on DFT's forces, with a negative curvature along its mode. DFT relaxations from its two sides gave the structures before and after it. Those could stop at 0.05 eV/Å, so either may be a shelf and no true minimum.", "top_above_the_reactants_eV": {"rev-vdW-DF2": 0.96, "r²SCAN+rVV10": 1.05, "optB88-vdW": 0.87, "RPBE": 1.07, "range": "0.20 eV, 20% of their mean size (0.18 eV without RPBE)"}, "reaction_energy_eV": {"rev-vdW-DF2": 0.31, "r²SCAN+rVV10": 0.28, "optB88-vdW": 0.24, "RPBE": 0.37, "range": "0.13 eV, 43% of their mean size (0.07 eV without RPBE)", "signs": "agree"}, "rates": {"about": "By transition-state theory, at kT/h over the highest in free energy of the top and the two sides, with no tunnelling, diffusion or count of equivalent paths. Where two fragments meet, a constant is per site, and is to be multiplied by both coverages. The adsorbate's atoms vibrate harmonically on a rigid slab, with imaginary modes and those under 50 cm⁻¹ raised to that, which understates the entropy of what is loosely bound.", "°C": [200, 300, 400], "forward": {"rev-vdW-DF2_zero_point_change_to_the_top_eV": -0.03, "rev-vdW-DF2_prefactor_over_the_top_at_300_°C_per_s": "8.7e+12", "log10_rate_constant_per_s": {"rev-vdW-DF2": [2.9, 4.7, 6.0], "r²SCAN+rVV10": [2.0, 4.0, 5.3], "optB88-vdW": [3.9, 5.5, 6.7], "RPBE": [1.8, 3.8, 5.2], "range": [2.1, 1.7, 1.5], "range_without_RPBE": [1.9, 1.5, 1.4]}}, "backward": {"rev-vdW-DF2_zero_point_change_to_the_top_eV": -0.06, "rev-vdW-DF2_prefactor_over_the_top_at_300_°C_per_s": "1.1e+13", "log10_rate_constant_per_s": {"rev-vdW-DF2": [6.6, 7.8, 8.6], "r²SCAN+rVV10": [5.3, 6.7, 7.7], "optB88-vdW": [6.8, 7.9, 8.7], "RPBE": [6.2, 7.4, 8.3], "range": [1.5, 1.2, 1.0], "range_without_RPBE": [1.5, 1.2, 1.0]}}}, "in_rev-vdW-DF2": {"apart": {"BBB*": "B to 4 Co and 3 Si; B to 2 Co and 2 Si (×2)", "B*": "B to 2 Co and 2 Si", "B2*": "B to 3 Co and 2 Si; B to 2 Co and 2 Si"}, "along_the_path": {"before": {"eV_against_the_top_on_the_structures_mesh": -0.95, "parting_B1–B2_Å": 1.72, "bonded": "B to 4 Co and 3 Si; B to 2 Co and 2 Si (×2)"}, "top": {"eV_against_the_top_on_the_structures_mesh": 0.0, "parting_B1–B2_Å": 3.13, "bonded": "B to 3 Co and 3 Si; B to 2 Co and 2 Si (×2)"}, "after": {"eV_against_the_top_on_the_structures_mesh": -0.18, "parting_B1–B2_Å": 3.74, "bonded": "B to 5 Co and 3 Si; B to 1 Co and 2 Si; B to 2 Co and 2 Si"}}, "at_the_top": {"bonds_to_the_slab_Å": {"B1–Co(s)": [1.93, 2.02, 2.04], "B1–Si(s)": [2.07, 2.13, 2.36], "B2–Si(s)": [1.93, 2.09], "B2–Co(s)": [2.16, 2.45], "B3–Co(s)": [1.92, 2.08], "B3–Si(s)": [2.19, 2.28]}, "own_bonds_Å": {"B2–B3": 1.61}, "bader_charge_e": -1.78, "bader_charges_e": {"B1": -0.59, "B2": -0.88, "B3": -0.31}, "work_function_eV": {"clean": 4.79, "with_it": 5.0}, "d_band_centre_of_the_bonded_atoms_when_clean_eV": -1.18, "largest_move_of_a_slab_atom_Å": 1.18, "wavenumbers_cm-1": "212 257 306 372 462 539 590 638 1040", "structure_Å": "B1 0.00 0.00 -1.09; B2 -1.83 1.60 0.88; B3 -2.94 0.45 0.83; Co(s) -0.44 -0.32 -3.05; Si(s) 1.21 1.21 -2.25; Co(s) -1.92 -0.08 -0.90; Si(s) 0.47 -1.41 0.44; Si(s) 0.06 1.76 0.49; Co(s) 1.71 0.45 -0.11; Si(s) -3.08 2.14 -0.69; Co(s) -1.44 3.53 0.01; Si(s) -3.44 -1.56 0.13; Co(s) -4.63 0.49 -0.08"}}, "doubts": ["Some of these results are doubtful; see the notes after them."], "notes_on_the_results": {"doubts": ["BBB* moves an atom of the slab by 1.54 Å, so it doesn't simply lie on the face as that was cut.", "BBB* has an atom of B sunk below the slab's outer ones, and lies 0.12 eV in rev-vdW-DF2 under its lowest pose without that. Sites under a face weren't sought, so another face's or fragment's may have been missed.", "B2* moves an atom of the slab by 1.51 Å, so it doesn't simply lie on the face as that was cut.", "On a rigid slab the saddle has no imaginary mode, so its lowest one is left out of the rates.", "The top moves an atom of the slab by 1.18 Å, so it doesn't simply lie on the face as that was cut."]}, "run_times": ["a search for a fragment's poses with the learned potential PET-MAD (99 atoms): 631 s on 16 vCPUs (AMD EPYC).", "a search for a step's saddles with the learned potential PET-MAD (99 atoms): 1,345 s on 16 vCPUs (AMD EPYC).", "rev-vdW-DF2 search for a saddle and its ends in our DFT code, with the learned potential PET-MAD choosing the steps, 2 runs (99 atoms): 367 to 1,056 s each on 16 vCPUs (AMD EPYC, Intel Xeon).", "rev-vdW-DF2 relaxation of a slab in our DFT code (96 atoms): 26 s on 16 vCPUs (AMD EPYC).", "rev-vdW-DF2 single point on a slab in our DFT code, with a search for lower electronic states, 3 runs (96 to 99 atoms): 20 to 392 s each on 16 vCPUs (AMD EPYC).", "r²SCAN+rVV10 single point on a slab in our DFT code, with a search for lower electronic states, 2 runs (96 to 99 atoms): 140 to 216 s each on 16 vCPUs (AMD EPYC).", "optB88-vdW single point on a slab in our DFT code, with a search for lower electronic states, 2 runs (96 to 99 atoms): 38 to 66 s each on 16 vCPUs (AMD EPYC).", "RPBE single point on a slab in our DFT code, with a search for lower electronic states, 2 runs (96 to 99 atoms): 33 to 37 s each on 16 vCPUs (AMD EPYC).", "searches for saddles and their ends with a learned potential, and not DFT (99 atoms): 18 s on one shared H100.", "rev-vdW-DF2 force constants of an adsorbate by finite differences in our DFT code (99 atoms): 281 s on 16 vCPUs (AMD EPYC)."]}